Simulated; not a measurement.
{"formula": "Ti3MoB4", "space_group": "Pm", "property": "orbital make-up of the electronic states", "method": {"name": "r²SCAN, with Löwdin's projections of the states", "program": "our DFT code", "known_error": "In our tests on 61 crystals, our DFT code and VASP agreed within 0.05 eV on a centre and 1 point on a share nine times in ten, but another choice of orbitals often changes a share by 10 to 60% of itself, and typically moves a centre by 0.1 eV, or by 0.3 for an early metal's d and 0.7 for a metal's p."}, "notes": ["Our DFT code projects the states on free atoms' orbitals, made orthogonal by Löwdin's method, and our own script averages over energy, so counts and shares are approximate.", "A shell's centre is the mean energy of the middle 80% of its filled states, over all its element's atoms, and its marks are the means around their 10% and 90% points. Its count includes its share of the bonds, so a formally empty shell has one too.", "Energies are from the Fermi level, and states are counted down to −17 eV. A shell may have gaps between its marks, so its centre is a mean and needn't be a level. Weight in a distant band can pull a mark far out, and the centre too.", "Densities of states are of both spins, and are converged to about 5%, except beside narrow peaks and in dips. Those at the Fermi level are averaged over about 0.1 eV, so beside a steep edge they take in its tail.", "The rest of the states lies in shells that aren't named, such as most elements' outer s, or in no orbital, as between the atoms. Most metals' empty p shells aren't projected on, so their neighbours' counts and shares take in part of that weight."], "structure": {"cell": {"a": 4.537, "b": 3.05, "c": 6.021, "beta": 90.36}, "sites": [["Ti", "1a", 0, 0, 0], ["Ti", "1a", 0.2609, 0, 0.4938], ["Ti", "1b", 0.5048, 0.5, 0.8478], ["Mo", "1b", 0.7561, 0.5, 0.3512], ["B", "1a", 0.4788, 0, 0.1414], ["B", "1a", 0.7769, 0, 0.6408], ["B", "1b", 0.2776, 0.5, 0.2014], ["B", "1b", 0.9811, 0.5, 0.701]], "relaxed_in": "r²SCAN", "starting_structure": "a calculated one from the Materials Project"}, "values": {"filled_shells": {"Ti 3d": {"electrons_per_atom": 2.8, "centre_eV": -1.96, "lower_mark_eV": -5.7, "upper_mark_eV": -0.4}, "Mo 4d": {"electrons_per_atom": 5.1, "centre_eV": -2.76, "lower_mark_eV": -6.4, "upper_mark_eV": -0.6}, "B 2p": {"electrons_per_atom": 2.6, "centre_eV": -3.75, "lower_mark_eV": -7.9, "upper_mark_eV": -1.5}}, "states_at_the_fermi_level_per_eV_per_atom": 0.39, "mean_states_per_eV_per_atom_in_ranges_from_the_fermi_level": {"−1.5 to 0 eV": 0.53, "−0.3 to 0 eV": 0.43, "0 to 0.3 eV": 0.31, "0 to 1.5 eV": 0.3}, "shares_at_the_fermi_level_percent": {"Ti 3d": 63, "Mo 4d": 24, "B 2p": 9, "the rest": 4}, "states_at_the_fermi_level_per_eV_per_atom_of_its_element": {"Ti 3d": 0.67, "Mo 4d": 0.76, "B 2p": 0.071}}, "ground_state": {"method": "r²SCAN", "program": "our DFT code", "energy_above_hull_meV_per_atom": 0, "magnetic_order": "none"}, "notes_on_the_results": {"notes": ["Within 1.5 eV of the Fermi level the density of states, per eV and atom and averaged over about 0.1 eV, is highest (0.66) at −1.35 eV. Within 1.5 eV of the Fermi level it is lowest (0.21) at +0.90 eV."]}, "run_times": {"this_property": ["Our DFT code, r²SCAN single point with density of states (8 atoms, 576 k-points, 3,465-point k-mesh for the density of states): 31 s on 16 vCPUs (AMD EPYC)."]}}